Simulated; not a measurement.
{"formula": "Fr2KAl3F12", "space_group": "R-3m", "property": "electric field gradients and quadrupole couplings", "method": {"name": "r²SCAN", "program": "dft", "known_error": "In our tests on 74 crystals, 83 quadrupole couplings of various elements lay typically 10% from the measured ones, and within 25% four times in five, though small ones can be far off."}, "notes": ["The gradients are for atoms at rest. Vzz is the tensor's principal value of largest size. A coupling is the size of eQVzz/h, for the isotope's tabulated quadrupole moment Q (Stone, IAEA, INDC(NDS)-0833, 2021). A site's number counts its element's sites in the structure's order.", "We haven't compared a gradient at Fr with measurement, so the known error doesn't cover it.", "The values leave out spin–orbit coupling.", "The remaining notes are on the crystal's structure and ground state.", "Nearly all the compounds of Fr from which the hull is built are copies of like elements' compounds, so a missing competing phase is likelier than usual.", "The gap of a halide in r²SCAN is typically 25 to 35% too narrow, by our tests."], "structure": {"cell": {"a": 7.084, "c": 19.149}, "sites": [["Fr", "6c", 0, 0, 0.3829], ["K", "3a", 0, 0, 0], ["Al", "9d", 0.5, 0, 0.5], ["F", "18h", 0.1241, 0.8759, 0.1617], ["F", "18h", 0.1576, 0.8424, 0.7418]], "relaxed_in": "r²SCAN", "starting_structure": "a guess, made by putting other elements into another crystal's structure, with its cell estimated from like compounds, by learned potentials and a fit to DFT's volumes"}, "values": {"sites": {"Fr": {"Vzz_1e21_V_per_m2": -11.2, "asymmetry": 0.0}, "K": {"Vzz_1e21_V_per_m2": 0.29, "asymmetry": 0.0, "isotope": "39K", "quadrupole_coupling_size_MHz": 0.417, "highest_NQR_line_MHz": 0.208}, "Al": {"Vzz_1e21_V_per_m2": -2.98, "asymmetry": 0.08, "Vzz_axis": "along c (towards a neighbouring F)", "isotope": "27Al", "quadrupole_coupling_size_MHz": 10.6, "highest_NQR_line_MHz": 3.16}, "F1": {"Vzz_1e21_V_per_m2": 10.2, "asymmetry": 0.34}, "F2": {"Vzz_1e21_V_per_m2": 6.73, "asymmetry": 0.12}}}, "ground_state": {"method": "r²SCAN", "program": "dft", "energy_above_hull_meV_per_atom": 0, "magnetic_order": "none"}, "notes_on_the_results": {"notes": ["Among the atoms of Al, Vzz lies along 3 different directions.", "By Löwdin's projections, Al's p orbital along the axis of Vzz holds 0.38 electrons, and the two across it 0.37 each on average. These counts move charge from anions to cations, so they compare only between sites with like neighbours, and to about 0.03 electron. In our tests an imbalance of under 0.2 electron followed the gradient poorly."]}, "run_times": {"this_property": ["r²SCAN single point with electric field gradients (18 atoms, 162 k-points): 26 s on 4 vCPUs (Intel Xeon).", "r²SCAN single point (18 atoms, 162 k-points): 46 s on 4 vCPUs (Intel Xeon).", "Together these used 4.8 vCPU-minutes."]}}